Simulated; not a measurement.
{"series": "Permittivity and gap: rutile TiO₂ with n times 2 Nd for Ti and 1 O vacancy, in the lowest arrangement found, stress-free", "what_changes": "the share", "about": "These values are gathered from the members' own records, and the series may have further members that aren't given here. A pair of members is compared in the methods that have both. The methods disagree on it if two put it in opposite orders, each by more than any stated margin, and it's otherwise too close to tell if one is within that margin. Signs are counted likewise. A percentage is null where the mean size is within the margin. Agreement between methods doesn't show that they're right.", "quantities": [{"quantity": "1000 over the mean static permittivity", "methods_and_checks": [{"for": ["n = 0"], "about": "DFT in VASP at 0 K, in small ordered cells, from structures that the learned potential PET-MAD proposed. Each functional has its own relaxations. A ferroelectric cell's permittivity is that of one frozen domain. So a dopant or strain that makes it more polar can lower it here, and yet raise it at room temperature, by bringing the Curie point nearer. No such permittivity has a check against measurements. Of the checks against measurements that bear on such cells, r²SCAN+rVV10 passed 1 and missed 2, as the members' records say. Undoped rutile TiO₂ is much too soft here. Its permittivity in r²SCAN+rVV10 is about 270 along a and 440 along c, against a measured 90 and 167 at room temperature, and 115 and 251 at 4 K (Samara and Peercy). So it probably turns polar too readily with strain or dopants. In PBEsol even the stress-free crystal distorts, by its vibration at (½, ½, ¼), which the real one doesn't."}, {"for": ["n = 1 in 16 formula units, Ti₁₄Nd₂O₃₁", "n = 1 in 12 formula units, Ti₁₀Nd₂O₂₃", "n = 1 in 8 formula units, Ti₆Nd₂O₁₅"], "about": "DFT in VASP at 0 K, in small ordered cells, from structures that the learned potential PET-MAD proposed. Each functional has its own relaxations. A ferroelectric cell's permittivity is that of one frozen domain. So a dopant or strain that makes it more polar can lower it here, and yet raise it at room temperature, by bringing the Curie point nearer. No such permittivity has a check against measurements. Of the checks against measurements that bear on such cells, r²SCAN+rVV10 passed 1 and missed 3, as the members' records say. It missed the check of changes with doping and alloying. A doped cell is one arrangement in one shape of cell, either of which can decide the sign of a change. Undoped rutile TiO₂ is much too soft here. Its permittivity in r²SCAN+rVV10 is about 270 along a and 440 along c, against a measured 90 and 167 at room temperature, and 115 and 251 at 4 K (Samara and Peercy). So it probably turns polar too readily with strain or dopants. In PBEsol even the stress-free crystal distorts, by its vibration at (½, ½, ¼), which the real one doesn't."}], "members": [{"member": "n = 0", "note": "Its own record lists a doubt.", "r²SCAN+rVV10": 3.1, "PBEsol": 2.1, "LDA": 4.1}, {"member": "n = 1 in 16 formula units, Ti₁₄Nd₂O₃₁", "note": "As the cell repeats, its added Nd atoms form endless rows of sites under 4.7 Å apart. By formal charges, its ions' shifts give a polarisation in µC/cm² of 11.3 in r²SCAN+rVV10, 12.5 in PBEsol and 9.9 in the LDA. Its own record lists a doubt.", "r²SCAN+rVV10": 14.7, "PBEsol": 14.8, "LDA": 13.7}, {"member": "n = 1 in 12 formula units, Ti₁₀Nd₂O₂₃", "note": "Its own record lists a doubt.", "r²SCAN+rVV10": 21.9, "PBEsol": 20.5, "LDA": 21.9}, {"member": "n = 1 in 8 formula units, Ti₆Nd₂O₁₅", "note": "As the cell repeats, its added Nd atoms form endless rows of sites under 4.7 Å apart, with the arrangement that is lowest in r²SCAN+rVV10 and the LDA. By formal charges, its ions' shifts give a polarisation in µC/cm² of 30.9 in r²SCAN+rVV10, 6.1 in PBEsol and 36.8 in the LDA. The rutile cell ends in another form in PBEsol than in r²SCAN+rVV10 and the LDA, so their values are for different structures, in which some distances differ by about 0.8 Å or more, even at one volume. Its own record lists a doubt.", "r²SCAN+rVV10": 32.4, "PBEsol": 38.9, "LDA": 27.8}], "agreement": {"margin": 0.4, "all methods": {"on_each_member's_sign": {"agree": 4, "disagree": 0}, "on_each_pair's_order": {"agree": 6, "disagree": 0}}, "PBEsol against r²SCAN+rVV10": {"on_each_member's_sign": {"agree": 4, "disagree": 0}, "on_each_pair's_order": {"agree": 6, "disagree": 0}, "mean_difference": 1.05, "mean_absolute_difference_as_percent_of_the_mean_size": 12.5, "mean_absolute_difference_in_changes_between_members_as_percent_of_their_mean_size": 26.1}, "LDA against r²SCAN+rVV10": {"on_each_member's_sign": {"agree": 4, "disagree": 0}, "on_each_pair's_order": {"agree": 6, "disagree": 0}, "mean_difference": -1.15, "mean_absolute_difference_as_percent_of_the_mean_size": 9.2, "mean_absolute_difference_in_changes_between_members_as_percent_of_their_mean_size": 18.7}}}, {"quantity": "the permittivity between fields of ±1 MV/cm along the most polarisable axis", "methods_and_checks": [{"for": ["n = 0"], "about": "DFT in VASP at 0 K, in small ordered cells, from structures that the learned potential PET-MAD proposed. Each functional has its own relaxations. Of the checks against measurements that bear on such cells, r²SCAN+rVV10 passed none and missed 1, as the members' records say."}, {"for": ["n = 1 in 16 formula units, Ti₁₄Nd₂O₃₁", "n = 1 in 12 formula units, Ti₁₀Nd₂O₂₃", "n = 1 in 8 formula units, Ti₆Nd₂O₁₅"], "about": "DFT in VASP at 0 K, in small ordered cells, from structures that the learned potential PET-MAD proposed. Each functional has its own relaxations. Of the checks against measurements that bear on such cells, r²SCAN+rVV10 passed none and missed 1, as the members' records say. A doped cell is one arrangement in one shape of cell, either of which can decide the sign of a change."}], "members": [{"member": "n = 0", "note": "Its own record lists a doubt.", "r²SCAN+rVV10": 304.0, "PBEsol": 415.0, "LDA": 272.0}, {"member": "n = 1 in 16 formula units, Ti₁₄Nd₂O₃₁", "note": "As the cell repeats, its added Nd atoms form endless rows of sites under 4.7 Å apart. Its own record lists a doubt.", "r²SCAN+rVV10": 122.0, "PBEsol": 134.0, "LDA": 122.0}, {"member": "n = 1 in 12 formula units, Ti₁₀Nd₂O₂₃", "note": "Its own record lists a doubt.", "r²SCAN+rVV10": 53.9, "PBEsol": 56.4, "LDA": 55.2}, {"member": "n = 1 in 8 formula units, Ti₆Nd₂O₁₅", "note": "As the cell repeats, its added Nd atoms form endless rows of sites under 4.7 Å apart, with the arrangement that is lowest in r²SCAN+rVV10 and the LDA. The rutile cell ends in another form in PBEsol than in r²SCAN+rVV10 and the LDA, so their values are for different structures, in which some distances differ by about 0.8 Å or more, even at one volume. Its own record lists a doubt.", "r²SCAN+rVV10": 32.3, "PBEsol": 31.6, "LDA": 41.1}], "agreement": {"margin": 8.2, "all methods": {"on_each_member's_sign": {"agree": 4, "disagree": 0}, "on_each_pair's_order": {"agree": 6, "disagree": 0}}, "PBEsol against r²SCAN+rVV10": {"on_each_member's_sign": {"agree": 4, "disagree": 0}, "on_each_pair's_order": {"agree": 6, "disagree": 0}, "mean_difference": 31.2, "mean_absolute_difference_as_percent_of_the_mean_size": 24.6, "mean_absolute_difference_in_changes_between_members_as_percent_of_their_mean_size": 39.0}, "LDA against r²SCAN+rVV10": {"on_each_member's_sign": {"agree": 4, "disagree": 0}, "on_each_pair's_order": {"agree": 6, "disagree": 0}, "mean_difference": -5.47, "mean_absolute_difference_as_percent_of_the_mean_size": 8.2, "mean_absolute_difference_in_changes_between_members_as_percent_of_their_mean_size": 14.0}}}, {"quantity": "the gap, in eV", "methods_and_checks": [{"for": ["n = 0"], "about": "DFT in VASP at 0 K, in small ordered cells, from structures that the learned potential PET-MAD proposed. Each functional has its own relaxations, but for the hybrids and any G₀W₀, which are on the r²SCAN+rVV10 structures. Of the checks against measurements that bear on such cells, HSE06 passed 1 and missed none, as the members' records say."}, {"for": ["n = 1 in 16 formula units, Ti₁₄Nd₂O₃₁", "n = 1 in 12 formula units, Ti₁₀Nd₂O₂₃", "n = 1 in 8 formula units, Ti₆Nd₂O₁₅"], "about": "DFT in VASP at 0 K, in small ordered cells, from structures that the learned potential PET-MAD proposed. Each functional has its own relaxations, but for the hybrids and any G₀W₀, which are on the r²SCAN+rVV10 structures. Of the checks against measurements that bear on such cells, HSE06 passed 1 and missed none, as the members' records say. A doped cell is one arrangement in one shape of cell, either of which can decide the sign of a change."}], "members": [{"member": "n = 0", "note": "Its own record lists a doubt.", "r²SCAN+rVV10": 2.21, "PBEsol": 1.87, "LDA": 1.84, "HSE06": 3.4, "dielectric-dependent hybrid": 3.0, "G₀W₀": 3.56}, {"member": "n = 1 in 16 formula units, Ti₁₄Nd₂O₃₁", "note": "As the cell repeats, its added Nd atoms form endless rows of sites under 4.7 Å apart. Its own record lists a doubt.", "r²SCAN+rVV10": 2.54, "PBEsol": 2.19, "LDA": 2.14, "HSE06": 3.73, "dielectric-dependent hybrid": 3.59}, {"member": "n = 1 in 12 formula units, Ti₁₀Nd₂O₂₃", "note": "Its own record lists a doubt.", "r²SCAN+rVV10": 2.75, "PBEsol": 2.39, "LDA": 2.35, "HSE06": 3.93, "dielectric-dependent hybrid": 3.82}, {"member": "n = 1 in 8 formula units, Ti₆Nd₂O₁₅", "note": "As the cell repeats, its added Nd atoms form endless rows of sites under 4.7 Å apart, with the arrangement that is lowest in r²SCAN+rVV10 and the LDA. The rutile cell ends in another form in PBEsol than in r²SCAN+rVV10 and the LDA, so their values are for different structures, in which some distances differ by about 0.8 Å or more, even at one volume. Its own record lists a doubt.", "r²SCAN+rVV10": 2.91, "PBEsol": 2.63, "LDA": 2.51, "HSE06": 4.1, "dielectric-dependent hybrid": 4.1}], "agreement": {"margin": 0.02, "all methods": {"on_each_member's_sign": {"agree": 4, "disagree": 0}, "on_each_pair's_order": {"agree": 6, "disagree": 0}}, "PBEsol against r²SCAN+rVV10": {"on_each_member's_sign": {"agree": 4, "disagree": 0}, "on_each_pair's_order": {"agree": 6, "disagree": 0}, "mean_difference": -0.333, "mean_absolute_difference_as_percent_of_the_mean_size": 12.8, "mean_absolute_difference_in_changes_between_members_as_percent_of_their_mean_size": 10.8}, "LDA against r²SCAN+rVV10": {"on_each_member's_sign": {"agree": 4, "disagree": 0}, "on_each_pair's_order": {"agree": 6, "disagree": 0}, "mean_difference": -0.393, "mean_absolute_difference_as_percent_of_the_mean_size": 15.1, "mean_absolute_difference_in_changes_between_members_as_percent_of_their_mean_size": 3.9}, "HSE06 against r²SCAN+rVV10": {"on_each_member's_sign": {"agree": 4, "disagree": 0}, "on_each_pair's_order": {"agree": 6, "disagree": 0}, "mean_difference": 1.19, "mean_absolute_difference_as_percent_of_the_mean_size": 45.6, "mean_absolute_difference_in_changes_between_members_as_percent_of_their_mean_size": 1.3}, "dielectric-dependent hybrid against r²SCAN+rVV10": {"on_each_member's_sign": {"agree": 4, "disagree": 0}, "on_each_pair's_order": {"agree": 6, "disagree": 0}, "mean_difference": 1.02, "mean_absolute_difference_as_percent_of_the_mean_size": 39.4, "mean_absolute_difference_in_changes_between_members_as_percent_of_their_mean_size": 52.8}}}]}